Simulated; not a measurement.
{"formula": "BiRhS", "space_group": "P2_13", "property": "piezoelectric response", "method": {"name": "r²SCAN, from the Berry phases and stresses of strained cells, the Born charges and the vibrations at Γ, at 0 K", "program": "dft", "known_error": "In our tests of r²SCAN on three crystals like wurtzite, d₃₃ was 2 to 20% from the measured one, and a soft crystal's coefficients, or those whose electrons' and atoms' parts largely cancel, can be much further off."}, "notes": ["The coefficients are the independent ones of one domain, in Voigt's notation, with x along a and y in the plane of a and b. e is for a held strain, and d for a free crystal.", "The remaining notes are on the crystal's structure and ground state.", "The ground state's two gaps alone don't show whether spin–orbit coupling has inverted the bands.", "Without spin–orbit coupling, the gap in r²SCAN of a compound of Pb, Bi or Po can be far wider than the real one, as it is in PbTe and Bi₂Te₃.", "With spin–orbit coupling a gap in r²SCAN is usually too narrow, unless the bands are inverted, so it needn't be nearer the real one than the gap without."], "caution": "Some of these results are doubtful; see the notes after them.", "structure": {"cell": {"a": 6.183}, "sites": [["Bi", "4a", 0.3723, 0.3723, 0.3723], ["Rh", "4a", 0.0205, 0.0205, 0.0205], ["S", "4a", 0.6185, 0.6185, 0.6185]], "relaxed_in": "r²SCAN", "starting_structure": "a calculated one from the Materials Project"}, "values": {"largest_longitudinal_e_C_per_m2": 0.19, "largest_longitudinal_d_pC_per_N": 1.7, "largest_shear_d_pC_per_N": 2.9, "size_of_hydrostatic_d_pC_per_N": 0.0, "largest_longitudinal_g_mV_m_per_N": 5.9, "largest_thickness_coupling_k2_percent": 0.1, "largest_shear_thickness_coupling_k2_percent": 0.2, "largest_clamped_film_e31f_C_per_m2": 0.21, "largest_harvesting_figure_GPa": 0.2, "e_C_per_m2": {"e14": -0.17}, "d_pC_per_N": {"d14": -2.9}, "elastic_constants_GPa": {"C11": 232, "C12": 63.3, "C44": 57.7}}, "ground_state": {"method": "r²SCAN", "program": "dft", "energy_above_hull_meV_per_atom": 0, "magnetic_order": "none"}, "notes_on_the_results": {"notes": ["The longitudinal e is largest in size along [111], at −0.19 C/m². Of that, +0.04 comes from the electrons with the atoms held, and −0.23 from the atoms' shifts, to which the vibration at 178 cm⁻¹ (63% Rh and 29% Bi, by kinetic energy) gives −0.34.", "A plate's most nearly longitudinal thickness vibration has a coupling k² of up to 0.1%, with the plate's normal along [111]. Along it, the static permittivity with the cell held is 32.1, and the stiffness against stretching is 197 GPa. A shear thickness vibration's k² is up to 0.2%, with the normal along (x, y, z) = (0.71, 0.00, 0.71). Its motion is along (x, y, z) = (0.00, 1.00, 0.00), with an e of 0.17 C/m² in size and a stiffness at zero field of 57.7 GPa. The static permittivity along that normal is 32.1.", "In a film that its substrate holds in the plane, the transverse coefficient e₃₁,f, which is the charge on its faces for a stretch in the plane, is up to 0.21 C/m² in size, with the film's normal along (x, y, z) = (0.41, 0.41, 0.82). With that normal, e₃₁,f is +0.21 C/m² for a stretch along (x, y, z) = (0.71, −0.71, 0.00), against +0.06 for one across that. Of the +0.21, −0.04 comes from the electrons with the atoms held, and +0.25 from the atoms' shifts, to which the vibration at 178 cm⁻¹ (63% Rh and 29% Bi, by kinetic energy) gives +0.36. The harvesting figure e₃₁,f²/ε is up to 0.2 GPa, with the normal along (x, y, z) = (0.41, 0.41, 0.82), where the film's relative permittivity is 32.1.", "In size, the largest longitudinal d is 1.7 pC/N, along [111]. The largest voltage coefficient g of a plate with electrodes on its faces, which is d over the free crystal's permittivity, both along its normal, is 5.9 mV m/N, along [111]. The largest shear coefficient of any cut is 2.9 pC/N in size, with the field along [001], and the shear in the plane normal to the field. The crystal isn't polar, so an equal pressure on all sides gives no polarisation.", "Spin–orbit coupling may invert the bands, and these values, which leave it out, could then be far off."]}, "run_times": {"this_property": ["r²SCAN DFPT Γ-point phonons, permittivity and Born charges with their ground state (12 atoms, 5×5×5 k-mesh, 5×5×5 k-mesh for the density and further k-points of its own for the field's response): 50 s on 16 vCPUs (AMD EPYC).", "r²SCAN single point with Berry-phase polarisation, 3 runs (12 atoms, 8×8×8 k-mesh): 38 to 68 s each on 16 vCPUs (AMD EPYC), summing to 2.9 min.", "Together these used 59 vCPU-minutes."]}}